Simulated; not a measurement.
{"formula": "Pt2AuB2", "space_group": "I4/mmm", "property": "Bader charges", "method": {"name": "r²SCAN, with Bader's analysis of the density", "program": "our DFT code", "known_error": "In our tests on over 100 crystals, our DFT code's and VASP's mean charges of an element differed by 0.01 e in the median, and by about 0.3 e at most, in perchlorates, where our DFT code's match a calculation with all the electrons."}, "notes": ["A Bader charge is not an oxidation state: in a salt it's usually smaller, and in an alloy it also counts how the atoms share the space.", "Our own script averages the atoms' charges, and gives any maximum of the density on a bond between two like atoms of a non-metal or metalloid to those atoms.", "Electrons between the atoms, as in an electride, count as an atom's unless the density has a maximum there.", "The values leave out spin–orbit coupling."], "structure": {"cell": {"a": 3.179, "c": 12.72}, "sites": [["Pt", "4e", 0, 0, 0.3605], ["Au", "2a", 0, 0, 0], ["B", "4d", 0, 0.5, 0.25]], "relaxed_in": "r²SCAN", "starting_structure": "a calculated one from the Alexandria database"}, "values": {"mean_charges_e": {"Pt": -0.6, "Au": -0.26, "B": 0.73}, "mean_basin_volumes_Å3": {"Pt": 17.3, "Au": 18.5, "B": 5.5}}, "ground_state": {"method": "r²SCAN", "program": "our DFT code", "energy_above_hull_meV_per_atom": 15, "magnetic_order": "none"}, "run_times": {"this_property": ["Our DFT code, r²SCAN single point with Bader charges (5 atoms, 1,600 k-points): 10 s on 4 vCPUs (AMD EPYC)."]}}